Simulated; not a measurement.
{"series": "Core levels of the products of the adsorption of XeF2 on monoclinic HfO₂(001)", "what_changes": "how the surface is ended", "about": "These values are gathered from the members' own records, and the series may have further members that aren't given here. A pair of members is compared in the methods that have both. The methods disagree on it if two put it in opposite orders, each by more than any stated margin, and it's otherwise too close to tell if one is within that margin. Signs are counted likewise. A percentage is null where the mean size is within the margin. Agreement between methods doesn't show that they're right.", "quantities": [{"quantity": "Xe 3d5/2 binding energy from the clean face's vacuum level, in eV", "methods_and_checks": ["Plane-wave PAW DFT in VASP 6.6.1, as the difference of total energies with and without a core hole, corrected on a surface for the hole's periodic images. Each functional takes the same structure, which r²SCAN+rVV10 in our DFT code relaxed, mostly from a learned potential's proposal. Each element's binding energies are tied to one measured line, so the functionals' agreement on their size shows little, and it's their changes between members that test them. The runs have a frozen core, and on our test molecules r²SCAN's 2p shifts of Al, Si, P and S were on average 6 to 7% larger than all-electron PySCF's, by up to 0.6 eV, and some metals' were off by as large a share or more. A small shift whose initial- and final-state parts nearly cancel can be off by a larger one. A member with unlike atoms of an element gives the sort that its note names. Unless the quantity names an element, that atom can be of another element from one member to the next, as the one that binds comes first. Outside metals each face has its own zero, its vacuum level, so a change of binding energy between faces includes that of their potentials, and spectra wouldn't show it as it stands. Members can differ in their site and coverage, and their own records have the known errors."], "members": [{"member": "bare monoclinic HfO₂(001)", "note": "3d5/2 of Xe, bonded to Hf of the surface; its sort is unchecked against measurements", "r²SCAN": 675.68, "HSE06": 675.66, "PBEsol": 675.64}, {"member": "aminated monoclinic HfO₂(001), with 3.8 bridging NH₂ and 3.8 bridging OH per nm²", "note": "3d5/2 of Xe (which has no bond to the surface); its sort is unchecked against measurements", "r²SCAN": 674.96, "HSE06": 674.94, "PBEsol": 674.94}, {"member": "hydroxylated monoclinic HfO₂(001), with 7.6 bridging OH per nm²", "note": "3d5/2 of Xe (which has no bond to the surface); its sort is unchecked against measurements", "r²SCAN": 675.33, "HSE06": 675.32, "PBEsol": 675.27}], "agreement": {"margin": 0.1, "all methods": {"on_each_member's_sign": {"agree": 3, "disagree": 0}, "on_each_pair's_order": {"agree": 3, "disagree": 0}}, "HSE06 against r²SCAN": {"on_each_member's_sign": {"agree": 3, "disagree": 0}, "on_each_pair's_order": {"agree": 3, "disagree": 0}, "mean_difference": -0.0167, "mean_absolute_difference_as_percent_of_the_mean_size": 0.0, "mean_absolute_difference_in_changes_between_members_as_percent_of_their_mean_size": 1.4}, "PBEsol against r²SCAN": {"on_each_member's_sign": {"agree": 3, "disagree": 0}, "on_each_pair's_order": {"agree": 3, "disagree": 0}, "mean_difference": -0.04, "mean_absolute_difference_as_percent_of_the_mean_size": 0.0, "mean_absolute_difference_in_changes_between_members_as_percent_of_their_mean_size": 5.6}}}, {"quantity": "shift from free XeF2's Xe bonded to 2 F, in eV", "methods_and_checks": ["Plane-wave PAW DFT in VASP 6.6.1, as the difference of total energies with and without a core hole, corrected on a surface for the hole's periodic images. Each functional takes the same structure, which r²SCAN+rVV10 in our DFT code relaxed, mostly from a learned potential's proposal. Each element's binding energies are tied to one measured line, so the functionals' agreement on their size shows little, and it's their changes between members that test them. The runs have a frozen core, and on our test molecules r²SCAN's 2p shifts of Al, Si, P and S were on average 6 to 7% larger than all-electron PySCF's, by up to 0.6 eV, and some metals' were off by as large a share or more. A small shift whose initial- and final-state parts nearly cancel can be off by a larger one. A member with unlike atoms of an element gives the sort that its note names. Unless the quantity names an element, that atom can be of another element from one member to the next, as the one that binds comes first. Outside metals each face has its own zero, its vacuum level, so a change of binding energy between faces includes that of their potentials, and spectra wouldn't show it as it stands. Members can differ in their site and coverage, and their own records have the known errors."], "members": [{"member": "bare monoclinic HfO₂(001)", "note": "3d5/2 of Xe, bonded to Hf of the surface; counted from free XeF2's Xe bonded to 2 F; its sort is unchecked against measurements", "r²SCAN": -3.93, "HSE06": -4.17, "PBEsol": -3.84}, {"member": "aminated monoclinic HfO₂(001), with 3.8 bridging NH₂ and 3.8 bridging OH per nm²", "note": "3d5/2 of Xe (which has no bond to the surface); counted from free XeF2's Xe bonded to 2 F; its sort is unchecked against measurements", "r²SCAN": -4.66, "HSE06": -4.89, "PBEsol": -4.54}, {"member": "hydroxylated monoclinic HfO₂(001), with 7.6 bridging OH per nm²", "note": "3d5/2 of Xe (which has no bond to the surface); counted from free XeF2's Xe bonded to 2 F; its sort is unchecked against measurements", "r²SCAN": -4.29, "HSE06": -4.51, "PBEsol": -4.21}], "agreement": {"margin": 0.1, "all methods": {"on_each_member's_sign": {"agree": 3, "disagree": 0}, "on_each_pair's_order": {"agree": 3, "disagree": 0}}, "HSE06 against r²SCAN": {"on_each_member's_sign": {"agree": 3, "disagree": 0}, "on_each_pair's_order": {"agree": 3, "disagree": 0}, "mean_difference": -0.23, "mean_absolute_difference_as_percent_of_the_mean_size": 5.4, "mean_absolute_difference_in_changes_between_members_as_percent_of_their_mean_size": 2.7}, "PBEsol against r²SCAN": {"on_each_member's_sign": {"agree": 3, "disagree": 0}, "on_each_pair's_order": {"agree": 3, "disagree": 0}, "mean_difference": 0.0967, "mean_absolute_difference_as_percent_of_the_mean_size": 2.3, "mean_absolute_difference_in_changes_between_members_as_percent_of_their_mean_size": 5.5}}}, {"quantity": "F 1s binding energy from the clean face's vacuum level, in eV", "methods_and_checks": ["Plane-wave PAW DFT in VASP 6.6.1, as the difference of total energies with and without a core hole, corrected on a surface for the hole's periodic images. Each functional takes the same structure, which r²SCAN+rVV10 in our DFT code relaxed, mostly from a learned potential's proposal. Each element's binding energies are tied to one measured line, so the functionals' agreement on their size shows little, and it's their changes between members that test them. The runs have a frozen core, and on our test molecules r²SCAN's 2p shifts of Al, Si, P and S were on average 6 to 7% larger than all-electron PySCF's, by up to 0.6 eV, and some metals' were off by as large a share or more. A small shift whose initial- and final-state parts nearly cancel can be off by a larger one. A member with unlike atoms of an element gives the sort that its note names. Unless the quantity names an element, that atom can be of another element from one member to the next, as the one that binds comes first. Outside metals each face has its own zero, its vacuum level, so a change of binding energy between faces includes that of their potentials, and spectra wouldn't show it as it stands. Members can differ in their site and coverage, and their own records have the known errors."], "members": [{"member": "bare monoclinic HfO₂(001)", "note": "1s of F, bonded to 2 Hf of the surface; its sort is unchecked against measurements", "r²SCAN": 690.35, "HSE06": 690.28, "PBEsol": 690.34}, {"member": "aminated monoclinic HfO₂(001), with 3.8 bridging NH₂ and 3.8 bridging OH per nm²", "note": "1s of F, bonded to Hf of the surface; its sort is unchecked against measurements", "r²SCAN": 687.76, "HSE06": 687.66, "PBEsol": 687.82}, {"member": "hydroxylated monoclinic HfO₂(001), with 7.6 bridging OH per nm²", "note": "1s of F, bonded to 2 Hf of the surface; its sort is unchecked against measurements", "r²SCAN": 690.47, "HSE06": 690.42, "PBEsol": 690.42}], "agreement": {"margin": 0.1, "all methods": {"on_each_member's_sign": {"agree": 3, "disagree": 0}, "on_each_pair's_order": {"agree": 2, "disagree": 0, "too_close_to_tell": 1}}, "HSE06 against r²SCAN": {"on_each_member's_sign": {"agree": 3, "disagree": 0}, "on_each_pair's_order": {"agree": 3, "disagree": 0}, "mean_difference": -0.0733, "mean_absolute_difference_as_percent_of_the_mean_size": 0.0, "mean_absolute_difference_in_changes_between_members_as_percent_of_their_mean_size": 1.8}, "PBEsol against r²SCAN": {"on_each_member's_sign": {"agree": 3, "disagree": 0}, "on_each_pair's_order": {"agree": 2, "disagree": 0, "too_close_to_tell": 1}, "mean_difference": 0.0, "mean_absolute_difference_as_percent_of_the_mean_size": 0.0, "mean_absolute_difference_in_changes_between_members_as_percent_of_their_mean_size": 4.1}}}, {"quantity": "shift from free XeF2's F bonded to Xe, in eV", "methods_and_checks": ["Plane-wave PAW DFT in VASP 6.6.1, as the difference of total energies with and without a core hole, corrected on a surface for the hole's periodic images. Each functional takes the same structure, which r²SCAN+rVV10 in our DFT code relaxed, mostly from a learned potential's proposal. Each element's binding energies are tied to one measured line, so the functionals' agreement on their size shows little, and it's their changes between members that test them. The runs have a frozen core, and on our test molecules r²SCAN's 2p shifts of Al, Si, P and S were on average 6 to 7% larger than all-electron PySCF's, by up to 0.6 eV, and some metals' were off by as large a share or more. A small shift whose initial- and final-state parts nearly cancel can be off by a larger one. A member with unlike atoms of an element gives the sort that its note names. Unless the quantity names an element, that atom can be of another element from one member to the next, as the one that binds comes first. Outside metals each face has its own zero, its vacuum level, so a change of binding energy between faces includes that of their potentials, and spectra wouldn't show it as it stands. Members can differ in their site and coverage, and their own records have the known errors."], "members": [{"member": "bare monoclinic HfO₂(001)", "note": "1s of F, bonded to 2 Hf of the surface; counted from free XeF2's F bonded to Xe; its sort is unchecked against measurements", "r²SCAN": -1.0, "HSE06": -0.94, "PBEsol": -1.12}, {"member": "aminated monoclinic HfO₂(001), with 3.8 bridging NH₂ and 3.8 bridging OH per nm²", "note": "1s of F, bonded to Hf of the surface; counted from free XeF2's F bonded to Xe; its sort is unchecked against measurements", "r²SCAN": -3.58, "HSE06": -3.56, "PBEsol": -3.64}, {"member": "hydroxylated monoclinic HfO₂(001), with 7.6 bridging OH per nm²", "note": "1s of F, bonded to 2 Hf of the surface; counted from free XeF2's F bonded to Xe; its sort is unchecked against measurements", "r²SCAN": -0.88, "HSE06": -0.8, "PBEsol": -1.04}], "agreement": {"margin": 0.1, "all methods": {"on_each_member's_sign": {"agree": 3, "disagree": 0}, "on_each_pair's_order": {"agree": 2, "disagree": 0, "too_close_to_tell": 1}}, "HSE06 against r²SCAN": {"on_each_member's_sign": {"agree": 3, "disagree": 0}, "on_each_pair's_order": {"agree": 3, "disagree": 0}, "mean_difference": 0.0533, "mean_absolute_difference_as_percent_of_the_mean_size": 2.9, "mean_absolute_difference_in_changes_between_members_as_percent_of_their_mean_size": 2.2}, "PBEsol against r²SCAN": {"on_each_member's_sign": {"agree": 3, "disagree": 0}, "on_each_pair's_order": {"agree": 2, "disagree": 0, "too_close_to_tell": 1}, "mean_difference": -0.113, "mean_absolute_difference_as_percent_of_the_mean_size": 6.2, "mean_absolute_difference_in_changes_between_members_as_percent_of_their_mean_size": 3.7}}}, {"quantity": "shift from the substrate's own line, of a surface atom that the species has changed, in eV", "methods_and_checks": ["Plane-wave PAW DFT in VASP 6.6.1, as the difference of total energies with and without a core hole, corrected on a surface for the hole's periodic images. Each functional takes the same structure, which r²SCAN+rVV10 in our DFT code relaxed, mostly from a learned potential's proposal. Each element's binding energies are tied to one measured line, so the functionals' agreement on their size shows little, and it's their changes between members that test them. The runs have a frozen core, and on our test molecules r²SCAN's 2p shifts of Al, Si, P and S were on average 6 to 7% larger than all-electron PySCF's, by up to 0.6 eV, and some metals' were off by as large a share or more. A small shift whose initial- and final-state parts nearly cancel can be off by a larger one. A member with unlike atoms of an element gives the sort that its note names. Unless the quantity names an element, that atom can be of another element from one member to the next, as the one that binds comes first. Outside metals each face has its own zero, its vacuum level, so a change of binding energy between faces includes that of their potentials, and spectra wouldn't show it as it stands. Members can differ in their site and coverage, and their own records have the known errors."], "members": [{"member": "bare monoclinic HfO₂(001)", "note": "4f7/2 of surface Hf bonded to 5 O, and to F and Xe of the species; its sort is unchecked against measurements", "r²SCAN": 0.24, "HSE06": 0.27, "PBEsol": 0.23}, {"member": "aminated monoclinic HfO₂(001), with 3.8 bridging NH₂ and 3.8 bridging OH per nm²", "note": "4f7/2 of surface Hf bonded to 5 O and N, and to F of the species; its sort is unchecked against measurements", "r²SCAN": -0.17, "HSE06": -0.18, "PBEsol": -0.15}, {"member": "hydroxylated monoclinic HfO₂(001), with 7.6 bridging OH per nm²", "note": "4f7/2 of surface Hf bonded to 5 O, and to F of the species; its sort is unchecked against measurements", "r²SCAN": 0.47, "HSE06": 0.5, "PBEsol": 0.46}], "agreement": {"margin": 0.1, "all methods": {"on_each_member's_sign": {"agree": 3, "disagree": 0}, "on_each_pair's_order": {"agree": 3, "disagree": 0}}, "HSE06 against r²SCAN": {"on_each_member's_sign": {"agree": 3, "disagree": 0}, "on_each_pair's_order": {"agree": 3, "disagree": 0}, "mean_difference": 0.0167, "mean_absolute_difference_as_percent_of_the_mean_size": 8.0, "mean_absolute_difference_in_changes_between_members_as_percent_of_their_mean_size": 6.2}, "PBEsol against r²SCAN": {"on_each_member's_sign": {"agree": 3, "disagree": 0}, "on_each_pair's_order": {"agree": 3, "disagree": 0}, "mean_difference": 0.0, "mean_absolute_difference_as_percent_of_the_mean_size": 4.5, "mean_absolute_difference_in_changes_between_members_as_percent_of_their_mean_size": 4.7}}}]}